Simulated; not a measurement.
{"formula": "Ba2N2Se", "space_group": "C2/c", "property": "effective masses", "method": {"name": "r²SCAN+rVV10 without spin–orbit coupling or phonons, as the bare bands' conductivity masses, averaged over each edge's carriers at 300 K", "program": "The DFT code and BoltzTraP2 26.3.1", "known_error": "We have no test on magnets or on bands as narrow as its holes', whose masses depend strongly on the functional, and whose real carriers often hop as small polarons."}, "notes": ["A carrier's mass is the harmonic mean over directions.", "The distance to the next band is the least at one k-point, among the states within 0.1 eV of the edge.", "The masses are averaged over magnetic domains.", "The moments are held in their order, which a real crystal may have lost at 300 K. Another order, even of nearly the same energy, can halve or double a heavy mass.", "The remaining notes are on the crystal's structure and ground state.", "r²SCAN+rVV10 can choose the wrong magnetic order, or give one to a crystal that really has none."], "caution": "Some of these results are doubtful; see the notes after them.", "values": {"electron_mass_mₑ": 1.1, "electron_masses_by_direction_mₑ": {"along b": 0.68, "normal to the bc plane": 1.2, "along c": 2.2}, "electron_density_of_states_mass_mₑ": 1.2, "effective_density_of_conduction_states_at_300_K_per_cm3": 3.5e+19, "distance_to_the_next_conduction_band_of_its_spin_eV": 0.05, "hole_mass_mₑ": 3.0, "hole_masses_by_direction_mₑ": {"at 10° from c": 2.0, "along b": 2.4, "at 10° from the normal to the bc plane": 14}, "hole_density_of_states_mass_mₑ": 5.2, "effective_density_of_valence_states_at_300_K_per_cm3": 3e+20, "distance_to_the_next_valence_band_of_its_spin_eV": 0.14}, "structure": {"cell": {"a": 15.102, "b": 4.491, "c": 7.69, "beta": 102.4}, "sites": [["Ba", "8f", 0.1334, 0.2144, 0.138], ["N", "8f", 0.2287, 0.3523, 0.5253], ["Se", "4e", 0, 0.7186, 0.25]], "relaxed_in": "r²SCAN+rVV10", "starting_structure": "a calculated one from the Alexandria database"}, "ground_state": {"method": "r²SCAN+rVV10", "program": "dft", "energy_above_hull_meV_per_atom": 45, "magnetic_order": "antiferromagnetic"}, "notes_on_the_results": {"notes": ["The gap of these bands, 0.58 eV, is well under HSE06's, 1.33, so their edges may be other states than the real ones, or have other shapes.", "The magnetic cell is twice as large as the crystal's primitive cell. That folds the bands, so the next band can be the same one, brought from another wavevector.", "The remaining notes are on the crystal's structure and ground state.", "In its magnetic order, a distortion shifts atoms by up to 0.01 Å, which is averaged out in the structure that is given.", "Where a spin is spread over several atoms, as here, the gap in r²SCAN+rVV10 was typically about half of HSE06's in our tests."]}, "run_times": {"this_property": ["r²SCAN+rVV10 single point with band energies, 6 runs (20 atoms, 96 k-points, spin-polarised): from 34 s (bands at 1 k-point) to 3.0 min (bands at 320 k-points) on 16 vCPUs (AMD EPYC), summing to 12 min.", "BoltzTraP2, band interpolation and Boltzmann transport (20 atoms, 16 bands, 568 irreducible k-points): 6 s on 4 vCPUs (AMD EPYC).", "Together these used 3.2 vCPU-hours."]}}